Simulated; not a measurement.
{"formula": "ScNbIr2Sb2", "space_group": "Pmn2_1", "property": "surface energy and band edges", "of": {"face": "(0 1 0)", "termination": "ScSb, with Ir at 0.14 Å beneath it as cut"}, "method": {"name": "r²SCAN on a slab, with HSE06 for the band edges that are marked so", "program": "dft", "known_error": "In our tests on ten faces, ionisation energies were on average 0.4 eV off in HSE06 and 0.8 in r²SCAN, and up to 1.1 and 1.7 too low (MgO), and seven faces' affinities 0.3 and 0.4 eV off on average, and up to 0.9 and 1.2; the surface energy is untested."}, "notes": ["The band edges are the crystal's own, and leave out the face's states in the gap.", "The cut breaks 14.5 Sc–Sb (3.09 Å), 7.2 Ir–Sb (2.78 Å) and 7.2 Sc–Ir (2.77 Å) bonds per nm², for the two new faces together.", "The slab is bare and stoichiometric. A learned potential (PET-OMat) chose its cut and starting positions, from which r²SCAN relaxed it, with its middle held. A reconstruction may have been missed.", "The values leave out spin–orbit coupling."], "caution": "The crystal's structure or ground state is in some doubt; see the notes after the results.", "values": {"surface_energy_J_per_m2": 1.59, "ionisation_energy_eV": 3.91, "electron_affinity_eV": 3.29, "ionisation_energy_hse06_eV": 4.02, "electron_affinity_hse06_eV": 2.99, "gap_at_face_eV": 0.2, "empty_surface_states_below_conduction_bottom_eV": 0.42, "tensile_surface_stress_averaged_over_directions_N_per_m": 1.4, "outer_atoms_move_out_from_slab_middle_A": {"Sc": -0.08, "Sb": 0.14}}, "structure": {"cell": {"a": 4.424, "b": 8.835, "c": 6.245}, "sites": [["Sc", "2a", 0, 0.1246, 0], ["Nb", "2a", 0, 0.6238, 0.0133], ["Ir", "2a", 0, 0.3851, 0.2717], ["Ir", "2a", 0, 0.8622, 0.2421], ["Sb", "2a", 0, 0.1197, 0.4971], ["Sb", "2a", 0, 0.6308, 0.5179]], "relaxed_in": "r²SCAN", "starting_structure": "a calculated one from the Open Quantum Materials Database", "slab": {"atoms": 36, "thickness_A": 26.5, "surface_cell": {"a": 4.42, "b": 6.25, "gamma": 90.0}}}, "ground_state": {"method": "r²SCAN", "program": "dft", "energy_above_hull_meV_per_atom": 0, "magnetic_order": "none"}, "notes_on_the_results": {"notes": ["The band edges in HSE06 rest on its gap for the crystal, of 1.03 eV. In our tests on eight semiconductors of Ru or Ir, HSE06's gaps were 0.3 eV wider than measured on average, and r²SCAN's were the nearer in six.", "The remaining notes are on the crystal's structure and ground state.", "Without spin–orbit coupling, a narrow gap in r²SCAN of a compound of Sb, Te, Hg or Tl can be too wide as well as too narrow."]}, "run_times": {"this_property": ["The learned potential PET-OMat, first guess at the structure, which DFT may not use (12 atoms): 7 s on 4 vCPUs (AMD EPYC).", "The learned potential PET-OMat, screening and relaxations of candidate slabs, 3 runs (at most 128 atoms): from 32 s (1 face) to 4.1 min (13 faces) on 16 vCPUs, summing to 5.3 min.", "r²SCAN relaxation in a fixed cell, 7 runs (cell with vacuum): from 21 s (24 atoms, 20 k-points, 5 steps) to 5.4 min (72 atoms, 25 k-points, 6 steps) on 16 vCPUs (AMD EPYC), summing to 11 min.", "r²SCAN single point, 6 runs: from 20 s (12 atoms, 140 k-points) to 37 s (24 atoms, 35 k-points, cell with vacuum) on 4 vCPUs (AMD EPYC), summing to 2.5 min.", "r²SCAN single point, 13 runs: from 18 s (24 atoms, 96 k-points) to 3.3 min (72 atoms, 49 k-points, cell with vacuum) on 16 vCPUs (AMD EPYC), summing to 15 min.", "r²SCAN single point with band energies, 2 runs (cell with vacuum): 65 s (36 atoms, 35 k-points, bands at 26 k-points) and 2.2 min (60 atoms, 20 k-points, bands at 16 k-points) on 16 vCPUs (AMD EPYC).", "r²SCAN single point with band energies, 2 runs (12 atoms, bands at 1 k-point): 14 s (90 k-points) and 18 s (108 k-points) on 4 vCPUs (AMD EPYC).", "HSE06 single point with band energies (12 atoms, 90 k-points, bands at 3 k-points): 44 s on 16 vCPUs (AMD EPYC).", "HSE06 single point, 3 runs (cell with vacuum): from 62 s (24 atoms, 12 k-points) to 4.8 min (48 atoms, 9 k-points) on 16 vCPUs (AMD EPYC), summing to 7.6 min.", "Together these used 12 vCPU-hours.", "These runs were for 4 cuts of its faces together."]}}